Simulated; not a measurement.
{"material": "amorphous SiO₂/largely crystalline HfO₂ with an oxide layer of 50% B and 50% Ra", "family": "dipole layers between amorphous silica and largely crystalline hafnia", "design": {"dopant": "Ra", "codopant": "B", "share": 50}, "added_cations_1e14_per_cm2": {"B": 3.63, "Ra": 3.63}, "method": "Learned potentials made this structure. NEP89 quenched the two films, and PET-MAD relaxed them, and then, with every mass set to 25 u, melted the middle of the stack at 5000 K, held it at 3200 K for 4.5 ps, cooled it to 1400 K in 9 ps and then to 100 K, and relaxed it. r²SCAN at 500 eV (PAW, Γ point, dipole correction) then relaxed it for up to 12 steps, towards 0.12 eV/Å. Atoms tagged 0 stayed where the potentials put them, and those tagged 2 moved as one body. The undoped stacks' and crystalline oxides' values were calculated beforehand in the DFT code, with the same PAW files. A threshold shift is the vacuum step of a blank, which is the same stack with a layer of HfO₂, less this stack's.", "check_against_measurements": "This method missed its check: for six elements, differences between mean shifts were 0.32 V off, where 0.25 was allowed and predicting no change gives 0.44. That supports a large change's direction, and not its size. The other quantities are unchecked. No measured shift was compared for B. No measured shift was compared for Ra.", "limits": "There is no silicon channel, gate metal or fixed charge, and the layer was put at the interface by hand. The potentials have no explicit long-range electrostatics. PET-MAD's energies favour large dipoles more than r²SCAN's do, so it probably exaggerates differences between layers. The slab's free faces can set its gap. The melt's height is fixed by an assumed volume for each oxide, which the added thickness mostly repeats.", "note": "This is one small glass. Its step scatters from glass to glass by 0.6 to 1.2 V, depending on the layer, so only the mean of many is a prediction. A state's shares are as the DFT code divides it among the atoms, and another division would give other shares.", "zero_of_the_shifts": "The blank only adds HfO₂ to HfO₂, which should shift nothing, yet its vacuum step lies 0.26 ± 0.05 V from that of the stack with no layer, for an unknown cause. So the zero of these shifts is unsure by about that much, and those from the blank were mostly more negative than the measured ones.", "threshold_shift_of_all_cells_V": {"mean": -0.933, "standard_error": 0.08, "cells": 128, "mean_from_the_stack_with_no_layer": -0.669}, "r2SCAN": {"vacuum_step_hafnia_less_silica_eV": -1.447, "slab_gap_eV": 3.966, "highest_filled_state_shares": {"O": 0.92, "Si": 0.0, "Hf": 0.01, "Ra": 0.04, "B": 0.03}, "lowest_empty_state_shares": {"O": 0.39, "Si": 0.0, "Hf": 0.6, "Ra": 0.0, "B": 0.0}, "threshold_shift_V": -0.411, "largest_force_left_eV_per_angstrom": 0.079, "dopants": {"B": {"effective_coordination_number": 2.91, "oxygen_bond_angstrom": 1.376, "share_of_its_oxygens_on_Si": 0.18, "share_of_its_oxygens_on_Hf": 0.55}, "Ra": {"effective_coordination_number": 5.39, "oxygen_bond_angstrom": 2.773, "share_of_its_oxygens_on_Si": 0.24, "share_of_its_oxygens_on_Hf": 0.65}}, "Si_O_Si_bridges": 46, "oxygens_on_one_Si": 4, "O_O_bonds": 0}, "structure_from_the_learned_potentials": {"cell_angstrom": [10.5, 10.5, 30.0], "elements": "O O Si O Si O O O O O Si Si O O O O O O O Si O O Si O O O O O Si O O O O Si O Si O Si O O Si O O O Si O O O Si O Si Si Si Si Si O O O O O O O O O Si Si Si Si O Si O Si Hf O O O Hf Hf O O O O O O Hf Hf O O O O O O O O O O O O O O O Hf Hf O O Hf Hf O O Hf Hf O O O Hf O O Hf Hf Hf O Hf O O O O O Hf O O Hf Hf O Hf O O O O Hf Hf O O Hf Hf O O O Ra O B Ra B O O O O Ra O Ra B B O", "tags": "000100110111100000111011001101010000010101100100101111111100111110000000112212212121222121111221222222112111122221221122112121122211211112121112111111111111111111", "positions_angstrom": [[3.497, 2.172, 6.525], [4.709, 10.22, 8.852], [0.591, 2.062, 8.887], [7.478, 2.586, 9.552], [2.102, 1.363, 6.535], [1.678, 7.81, 5.427], [0.793, 2.086, 10.465], [2.931, 3.667, 10.818], [9.574, 1.588, 8.543], [8.606, 0.517, 10.765], [6.92, 4.016, 9.982], [9.324, 5.261, 11.704], [5.594, 3.855, 10.886], [1.025, 2.388, 5.869], [9.637, 4.157, 6.618], [4.038, 8.484, 6.079], [7.383, 0.137, 8.494], [5.687, 0.768, 6.685], [5.008, 10.035, 13.07], [4.209, 4.509, 11.341], [8.861, 6.502, 12.69], [10.448, 8.305, 9.16], [4.575, 1.015, 9.826], [7.999, 4.687, 10.975], [1.365, 6.654, 7.807], [8.922, 6.267, 8.238], [8.257, 7.74, 10.474], [2.322, 7.822, 10.083], [2.509, 8.99, 6.185], [8.851, 9.263, 12.644], [2.26, 10.498, 5.66], [3.189, 1.103, 10.682], [4.19, 7.248, 8.455], [8.236, 1.189, 9.362], [9.948, 6.637, 5.892], [6.011, 10.142, 7.826], [7.526, 5.428, 6.198], [3.887, 7.406, 10.055], [5.747, 3.474, 6.599], [4.711, 8.446, 10.972], [4.978, 2.168, 7.139], [10.197, 5.975, 10.524], [10.109, 4.051, 12.473], [4.911, 2.234, 8.782], [9.001, 5.64, 6.746], [6.621, 7.935, 12.629], [5.216, 6.1, 6.559], [1.629, 1.094, 8.083], [0.14, 2.679, 13.217], [0.963, 3.523, 8.246], [5.057, 8.437, 12.589], [9.44, 7.075, 9.55], [5.712, 0.909, 12.589], [2.21, 2.287, 11.203], [8.142, 7.873, 12.111], [4.076, 5.984, 10.787], [4.154, 4.41, 12.972], [0.17, 2.884, 14.789], [6.573, 4.87, 8.652], [2.074, 9.091, 7.737], [7.267, 0.926, 13.048], [5.712, 0.979, 10.976], [9.82, 1.306, 12.925], [10.053, 5.33, 18.998], [8.644, 0.359, 12.358], [6.244, 4.941, 7.045], [4.938, 7.596, 7.087], [1.471, 7.997, 8.733], [6.199, 8.6, 7.359], [1.042, 6.544, 6.208], [1.518, 5.007, 5.925], [0.704, 3.779, 6.644], [9.861, 9.115, 20.522], [2.538, 2.656, 18.438], [6.403, 6.49, 22.758], [9.903, 3.967, 22.568], [6.481, 3.765, 20.395], [8.153, 5.375, 23.05], [8.148, 9.254, 24.504], [8.364, 7.951, 20.082], [6.403, 3.966, 22.566], [8.114, 5.031, 20.948], [2.902, 6.489, 22.76], [4.66, 1.139, 17.06], [4.652, 5.376, 23.05], [1.151, 0.127, 23.036], [8.156, 6.815, 24.57], [6.531, 2.31, 18.773], [9.902, 1.246, 22.75], [1.268, 4.129, 16.985], [4.657, 5.927, 16.879], [8.878, 1.116, 16.903], [4.686, 9.99, 20.765], [4.65, 9.255, 24.508], [4.652, 6.814, 24.573], [1.246, 5.156, 20.923], [6.4, 9.218, 22.554], [4.651, 4.001, 24.519], [9.903, 6.492, 22.748], [4.65, 1.559, 24.565], [9.903, 9.221, 22.552], [6.403, 7.964, 24.141], [4.672, 6.136, 18.797], [4.551, 2.472, 20.354], [2.902, 9.216, 22.554], [9.845, 3.935, 20.443], [1.127, 1.2, 19.188], [8.217, 2.574, 20.61], [2.857, 0.038, 18.965], [1.151, 5.375, 23.049], [9.903, 7.963, 24.135], [1.153, 4.001, 24.521], [1.152, 1.558, 24.567], [6.307, 4.904, 18.786], [2.902, 7.964, 24.141], [2.901, 1.242, 22.749], [1.197, 10.412, 20.905], [4.88, 0.946, 18.937], [9.902, 2.708, 24.148], [6.402, 2.708, 24.146], [8.534, 4.214, 16.526], [10.008, 3.034, 16.679], [8.151, 4.001, 24.522], [6.623, 10.299, 18.897], [2.9, 3.965, 22.565], [8.173, 10.426, 20.923], [0.718, 1.007, 17.025], [4.65, 0.126, 23.034], [1.147, 6.814, 24.57], [6.402, 1.242, 22.752], [8.224, 1.2, 19.146], [2.938, 3.681, 20.523], [8.152, 1.559, 24.569], [2.81, 9.124, 20.417], [9.942, 2.584, 18.776], [4.568, 5.083, 20.809], [0.464, 7.599, 17.702], [1.151, 9.254, 24.507], [1.209, 6.437, 19.237], [8.152, 0.129, 23.035], [9.947, 10.454, 19.042], [5.827, 7.641, 19.244], [6.608, 8.981, 20.417], [2.902, 2.708, 24.144], [1.719, 2.324, 12.759], [1.179, 2.608, 20.645], [4.884, 2.121, 13.287], [2.816, 6.203, 15.106], [2.711, 4.924, 18.721], [4.178, 3.257, 13.765], [8.2, 6.646, 17.709], [2.167, 3.863, 17.92], [10.015, 9.457, 16.552], [1.709, 8.624, 15.929], [0.968, 7.911, 20.543], [3.098, 7.463, 19.305], [2.854, 0.524, 15.345], [4.073, 7.66, 13.528], [5.999, 3.363, 16.359], [10.012, 0.295, 16.856], [0.637, 8.565, 16.706], [3.669, 3.269, 14.974]]}, "structure_after_r2SCAN": {"cell_angstrom": [10.5, 10.5, 30.0], "elements": "O O Si O Si O O O O O Si Si O O O O O O O Si O O Si O O O O O Si O O O O Si O Si O Si O O Si O O O Si O O O Si O Si Si Si Si Si O O O O O O O O O Si Si Si Si O Si O Si Hf O O O Hf Hf O O O O O O Hf Hf O O O O O O O O O O O O O O O Hf Hf O O Hf Hf O O Hf Hf O O O Hf O O Hf Hf Hf O Hf O O O O O Hf O O Hf Hf O Hf O O O O Hf Hf O O Hf Hf O O O Ra O B Ra B O O O O Ra O Ra B B O", "tags": "000100110111100000111011001101010000010101100100101111111100111110000000112212212121222121111221222222112111122221221122112121122211211112121112111111111111111111", "positions_angstrom": [[3.497, 2.172, 6.525], [4.709, 10.22, 8.852], [0.591, 2.062, 8.887], [7.486, 2.589, 9.546], [2.102, 1.363, 6.535], [1.678, 7.81, 5.427], [0.826, 2.084, 10.458], [2.954, 3.658, 10.79], [9.574, 1.588, 8.543], [8.654, 0.508, 10.746], [6.937, 4.019, 9.985], [9.372, 5.229, 11.703], [5.616, 3.864, 10.885], [1.025, 2.388, 5.869], [9.637, 4.157, 6.618], [4.038, 8.484, 6.079], [7.383, 0.137, 8.494], [5.687, 0.768, 6.685], [5.066, 10.022, 13.046], [4.219, 4.501, 11.343], [8.936, 6.487, 12.686], [10.448, 8.305, 9.16], [4.6, 1.012, 9.831], [8.034, 4.678, 10.972], [1.365, 6.654, 7.807], [8.922, 6.267, 8.238], [8.288, 7.707, 10.472], [2.337, 7.834, 10.076], [2.509, 8.99, 6.185], [8.98, 9.243, 12.602], [2.26, 10.498, 5.66], [3.225, 1.093, 10.696], [4.19, 7.248, 8.455], [8.236, 1.189, 9.362], [9.948, 6.637, 5.892], [6.011, 10.142, 7.826], [7.526, 5.428, 6.198], [3.9, 7.4, 10.06], [5.747, 3.474, 6.599], [4.774, 8.421, 10.95], [4.978, 2.168, 7.139], [10.231, 5.945, 10.507], [10.139, 4.019, 12.489], [4.911, 2.234, 8.782], [9.001, 5.64, 6.746], [6.716, 7.969, 12.618], [5.216, 6.1, 6.559], [1.629, 1.094, 8.083], [0.216, 2.656, 13.251], [0.963, 3.523, 8.246], [5.139, 8.423, 12.567], [9.465, 7.054, 9.549], [5.785, 0.886, 12.56], [2.241, 2.282, 11.203], [8.228, 7.867, 12.105], [4.075, 5.97, 10.769], [4.182, 4.388, 12.965], [0.286, 2.841, 14.823], [6.573, 4.87, 8.652], [2.074, 9.091, 7.737], [7.339, 0.86, 13.014], [5.767, 0.953, 10.945], [9.877, 1.301, 12.924], [10.491, 5.334, 19.169], [8.731, 0.338, 12.338], [6.244, 4.941, 7.045], [4.938, 7.596, 7.087], [1.471, 7.997, 8.733], [6.199, 8.6, 7.359], [1.042, 6.544, 6.208], [1.518, 5.007, 5.925], [0.704, 3.779, 6.644], [10.286, 9.125, 20.675], [2.936, 2.678, 18.602], [6.846, 6.45, 22.917], [10.346, 3.928, 22.727], [6.905, 3.764, 20.536], [8.596, 5.335, 23.209], [8.592, 9.214, 24.663], [8.797, 7.973, 20.217], [6.846, 3.926, 22.725], [8.551, 5.018, 21.117], [3.346, 6.45, 22.919], [5.103, 1.179, 17.216], [5.095, 5.336, 23.209], [1.594, 0.088, 23.195], [8.599, 6.775, 24.729], [6.96, 2.319, 18.948], [10.345, 1.207, 22.909], [1.688, 4.088, 17.068], [5.089, 5.97, 17.037], [9.282, 1.105, 17.084], [5.125, 9.976, 20.941], [5.093, 9.215, 24.667], [5.096, 6.775, 24.732], [1.704, 5.159, 21.082], [6.843, 9.178, 22.714], [5.094, 3.961, 24.678], [10.346, 6.453, 22.907], [5.094, 1.52, 24.724], [10.346, 9.181, 22.712], [6.846, 7.925, 24.3], [5.102, 6.16, 18.938], [4.963, 2.482, 20.495], [3.346, 9.176, 22.713], [10.281, 3.935, 20.585], [1.561, 1.202, 19.333], [8.664, 2.576, 20.757], [3.297, 0.045, 19.127], [1.594, 5.336, 23.208], [10.346, 7.923, 24.294], [1.596, 3.962, 24.68], [1.595, 1.519, 24.726], [6.723, 4.917, 18.959], [3.346, 7.924, 24.3], [3.345, 1.202, 22.908], [1.63, 10.412, 21.069], [5.321, 0.956, 19.07], [10.346, 2.669, 24.307], [6.845, 2.668, 24.306], [8.967, 4.206, 16.713], [10.406, 3.008, 16.797], [8.594, 3.961, 24.682], [7.06, 10.309, 19.052], [3.344, 3.926, 22.724], [8.606, 10.427, 21.087], [1.124, 0.978, 17.158], [5.094, 0.086, 23.193], [1.591, 6.774, 24.729], [6.845, 1.203, 22.911], [8.647, 1.211, 19.289], [3.354, 3.698, 20.661], [8.595, 1.519, 24.728], [3.243, 9.134, 20.568], [10.39, 2.593, 18.922], [4.992, 5.079, 20.98], [0.905, 7.548, 17.802], [1.594, 9.214, 24.666], [1.627, 6.448, 19.368], [8.595, 0.089, 23.194], [10.384, 10.47, 19.207], [6.262, 7.675, 19.35], [7.044, 8.978, 20.551], [3.345, 2.668, 24.303], [1.775, 2.324, 12.758], [1.618, 2.598, 20.815], [4.99, 2.116, 13.236], [3.125, 6.164, 15.269], [3.112, 4.941, 18.819], [4.391, 3.276, 13.792], [8.598, 6.663, 17.819], [2.563, 3.866, 18.045], [10.38, 9.428, 16.76], [2.072, 8.671, 16.043], [1.384, 7.922, 20.668], [3.536, 7.465, 19.498], [3.288, 0.509, 15.464], [4.207, 7.597, 13.498], [6.389, 3.482, 16.534], [10.415, 0.272, 17.029], [1.031, 8.566, 16.845], [4.075, 3.324, 15.065]]}, "run_times": ["melt and quench of 2 cells with the learned potential PET-MAD, 64 runs (162 atoms): 3,363 to 5,382 s each on 4 vCPUs (AMD EPYC).", "r²SCAN relaxation, 128 runs (162 atoms): 277 to 1,927 s each on 16 vCPUs (AMD EPYC, Intel Xeon).", "HSE06 single point, 4 runs (162 atoms): 402 to 919 s each on 16 vCPUs (AMD EPYC, Intel Xeon)."]}